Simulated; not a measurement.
{"formula": "Cd(SeH)Br", "space_group": "C2/m", "property": "effective masses", "method": {"name": "r²SCAN+rVV10 without spin–orbit coupling or phonons, as the bare bands' conductivity masses, averaged over each edge's carriers at 300 K", "program": "The DFT code and BoltzTraP2 26.3.1", "known_error": "In our tests against HSE06 with spin–orbit coupling, r²SCAN's mean masses were 8% off for the electrons of 12 semiconductors and 13% off for the holes of nine, which were mostly too light."}, "notes": ["A carrier's mass is the harmonic mean over directions.", "The distance to the next band is the least at one k-point, among the states within 0.1 eV of the edge.", "Coordinates of k are in the reciprocal axes of the conventional cell.", "The remaining notes are on the crystal's structure and ground state.", "The gap in r²SCAN+rVV10 is typically 20 to 30% too narrow, by our tests."], "caution": "The crystal's structure or ground state is in some doubt; see the notes after the results.", "structure": {"cell": {"a": 11.95, "b": 4.208, "c": 10.206, "beta": 125.62}, "sites": [["Cd", "4i", 0.1803, 0, 0.1818], ["H", "4i", 0.3052, 0, 0.5982], ["Se", "4i", 0.2006, 0, 0.6314], ["Br", "4i", 0.0747, 0, 0.8742]], "relaxed_in": "r²SCAN+rVV10", "starting_structure": "a calculated one, made by putting other elements into a structure from the Materials Project or the Crystallography Open Database and relaxing it with the learned potential PET-OMat"}, "values": {"electron_mass_mₑ": 0.3, "electron_masses_by_direction_mₑ": {"along b": 0.22, "at 3° from the normal to the ab plane": 0.27, "at 3° from a": 0.56}, "electron_density_of_states_mass_mₑ": 0.32, "effective_density_of_conduction_states_at_300_K_per_cm3": 4.4e+18, "conduction_bottom_at": "Γ", "distance_to_the_next_conduction_band_eV": 0.75, "hole_mass_mₑ": 0.8, "hole_masses_by_direction_mₑ": {"along b": 0.34, "at 12° from c": 1.9, "at 12° from the normal to the bc plane": 3.1}, "hole_density_of_states_mass_mₑ": 1.2, "effective_density_of_valence_states_at_300_K_per_cm3": 3.4e+19, "valence_top_at": "zone-boundary point k = (1, 0, −0.5)", "distance_to_the_next_valence_band_eV": 0.31}, "ground_state": {"method": "r²SCAN+rVV10", "program": "dft", "energy_above_hull_meV_per_atom": 40, "magnetic_order": "none"}, "notes_on_the_results": {"notes": ["The remaining notes are on the crystal's structure and ground state.", "The crystal's relaxation moved far from the starting structure."]}, "run_times": {"this_property": ["r²SCAN+rVV10 single point with band energies (8 atoms, 48 k-points, bands at 73 k-points): 10 s on 4 vCPUs (AMD EPYC).", "r²SCAN+rVV10 single point with band energies, 5 runs (8 atoms, 48 k-points): from 6 s (bands at 230 k-points) to 14 s (bands at 320 k-points) on 16 vCPUs, summing to 48 s.", "BoltzTraP2, band interpolation and Boltzmann transport (8 atoms, 4 bands, 601 irreducible k-points): 28 s on 4 vCPUs (AMD EPYC).", "Together these used 15 vCPU-minutes."]}}